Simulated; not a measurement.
{"formula": "Sc2(CN2)3", "space_group": "C2/m", "property": "relaxed structure and formation energy", "method": {"name": "r²SCAN", "program": "dft", "known_error": "On compounds other than oxides and halides in our tests, it missed measured formation enthalpies by 0.06 eV per atom and volumes by 1.6% on average. Its competing phases and elements may have used one too. Put on one zero, their energies agreed within 0.13 meV per atom in nine of ten, but about one magnetic run in fifty ended in another state."}, "notes": ["A learned potential took the relaxation's first steps, and DFT finished it. No distortion of lower symmetry was looked for, except any that an order of spins or orbitals brings, so the crystal may be unstable against one.", "The hull is built from a list of measured and predicted phases of these elements, in the same method. Most of those were relaxed by a learned potential and then loosely by DFT, which in a few left the potential's cell as it was.", "In our tests the cohesive energies of 22 transition metals missed by 0.4 eV per atom on average, and a compound carries its elements' errors in proportion.", "A label such as C1 counts that element's sites, in the structure's order.", "The formation energy is relative to hcp Sc (ferromagnetic in r²SCAN, unlike the real metal; the moments lower that metal by about 40 meV per Sc atom), graphite and N₂ molecules.", "The gap in r²SCAN is typically 20 to 30% too narrow, by our tests."], "structure": {"cell": {"a": 13.624, "b": 3.507, "c": 5.061, "beta": 95.84}, "sites": [["Sc", "4i", 0.1331, 0, 0.5651], ["C", "2a", 0, 0, 0], ["C", "4i", 0.3287, 0, 0.9074], ["N", "4i", 0.0131, 0, 0.2424], ["N", "4i", 0.3087, 0, 0.6628], ["N", "4i", 0.3449, 0, 0.1455]], "relaxed_in": "r²SCAN", "before_relaxation": {"source": "a calculated one from the Alexandria database", "space_group": "C2/m", "cell": {"a": 13.736, "b": 3.539, "c": 5.092, "beta": 96.2}, "sites": [["Sc", "4i", 0.1332, 0, 0.5641], ["C", "2a", 0, 0, 0], ["C", "4i", 0.3287, 0, 0.9087], ["N", "4i", 0.0132, 0, 0.2429], ["N", "4i", 0.3084, 0, 0.6636], ["N", "4i", 0.3455, 0, 0.1477]]}}, "values": {"formation_energy_eV_per_atom": -0.799, "energy_above_hull_meV_per_atom": 66, "cohesive_energy_eV_per_atom": 6.22, "band_gap_eV": 2.06, "gap_is_direct": false, "least_direct_gap_eV": 2.42, "density_g_per_cm3": 2.9, "volume_Å3_per_atom": 10.93, "magnetic_order": "none", "dimensions_of_bonding": 3, "is_polar": false, "nearest_neighbours_Å": {"C–N": 1.2, "Sc–N": 2.19}, "neighbours": {"Sc": "7 N at 2.19 to 2.39 Å", "C1": "2 N at 1.22 Å (180° apart)", "C2": "2 N at 1.20 and 1.24 Å (178° apart)", "N1": "1 C at 1.22 Å and 2 Sc at 2.19 and 2.31 Å", "N2": "1 C at 1.24 Å and 3 Sc (2 at 2.28 and 1 at 2.39 Å)", "N3": "1 C at 1.20 Å and 2 Sc at 2.28 Å"}, "shortest_distances_of_other_pairs_Å": {"Sc–Sc": 3.51}, "lowest_mixture_of_other_formulas": [{"formula": "N2", "space_group": "Pa-3", "share_of_atoms": 0.364, "formation_energy_eV_per_atom": -0.016, "structure_is_from": "the Materials Project"}, {"formula": "ScN", "space_group": "Fm-3m", "share_of_atoms": 0.364, "formation_energy_eV_per_atom": -2.18, "structure_is_from": "the Materials Project"}, {"formula": "C", "share_of_atoms": 0.273}], "energy_above_that_mixture_meV_per_atom": 0}, "notes_on_the_results": {"notes": ["Through its 7 N, Sc shares edges with 5 Sc. That count leaves out C.", "The crystal lies 66 meV per atom above another structure of this formula, one from the Materials Project in space group R-3c. That structure has a formation energy of −0.865 eV per atom and 13.5 Å³ per atom, and is listed with 22 atoms in its primitive cell. On its own mesh of k-points, that structure's gap is 3.7 eV in r²SCAN.", "No moments survive from a start with parallel spins.", "The band gap is indirect, from the zone-boundary point k = (1, 0, 0) to a point near k = (1, 0.46, 0). The least direct gap lies at a point near k = (1, 0.4, 0). Here k is in the reciprocal axes of the conventional cell."]}, "run_times": {"relaxation_and_ground_state": ["The learned potential PET-MAD, first guess at the structure, which DFT may not use (11 atoms): 16 s on 4 vCPUs (AMD EPYC).", "r²SCAN single point, 2 runs (11 atoms): 10 s (360 k-points) and 14 s (80 k-points, spin-polarised) on 4 vCPUs (AMD EPYC).", "r²SCAN relaxation (11 atoms, 80 k-points, 7 steps): 10 s on 4 vCPUs (AMD EPYC).", "r²SCAN single point with band energies (11 atoms, 80 k-points, bands at 158 k-points): 5 s on 16 vCPUs (AMD EPYC).", "r²SCAN single point with band energies, 2 runs (11 atoms, 80 k-points): 10 s (bands at 15 k-points) and 12 s (bands at 47 k-points) on 4 vCPUs (AMD EPYC).", "Together these used 6.1 vCPU-minutes."]}}